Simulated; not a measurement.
{"formula": "SmRu4B4", "space_group": "I4_1/acd", "property": "relaxed structure and formation energy", "method": {"name": "r²SCAN", "program": "our DFT code", "known_error": "On compounds of trivalent lanthanides with 4f in the core in our tests, it missed measured volumes by 1.5% and five formation enthalpies by 0.1 eV per atom on average. Its competing phases and elements may have used any of our builds. Put on one zero, their energies agreed within 0.13 meV per atom in nine of ten, but about one magnetic run in fifty ended in another state."}, "notes": ["A learned potential took the relaxation's first steps, and DFT finished it. No distortion of lower symmetry was looked for, except any that an order of spins or orbitals brings, so the crystal may be unstable against one.", "The hull is built from a list of measured and predicted phases of these elements, in the same method. Most of those were relaxed by a learned potential and then loosely by DFT, which in a few left the potential's cell as it was.", "The states at the Fermi level are averaged over about 0.1 eV.", "A real form can lie above another if it is made at high pressure or temperature. DFT can also misrank two forms, as r²SCAN puts rutile above anatase, and hcp Co above bcc.", "Sm is calculated as trivalent, with its 4f electrons held in the core, so their moment and levels are left out. Its PAW file is pslibrary's, regenerated with an added f projector that was set by agreement with VASP.", "Holding 4f in the core leaves false steps in formation energy from one lanthanide to the next. The energy above the hull mostly cancels these steps. A frozen 4f shell overstates the lanthanides' contraction."], "structure": {"origin_choice": 2, "cell": {"a": 7.485, "c": 15.034}, "sites": [["Sm", "8b", 0, 0.25, 0.125], ["Ru", "32g", 0.1154, 0.1038, 0.4366], ["B", "32g", 0.1429, 0.0834, 0.2935]], "relaxed_in": "r²SCAN", "before_relaxation": {"source": "a calculated one from the Materials Project", "space_group": "I4_1/acd", "origin_choice": 2, "cell": {"a": 7.491, "c": 15.048}, "sites": [["Sm", "8b", 0, 0.25, 0.125], ["Ru", "32g", 0.1154, 0.1036, 0.4365], ["B", "32g", 0.1424, 0.0832, 0.2935]]}}, "values": {"formation_energy_eV_per_atom": -0.516, "energy_above_hull_meV_per_atom": 16, "band_gap_eV": 0.0, "states_at_fermi_level_per_eV_per_atom": 0.76, "unenhanced_sommerfeld_coefficient_mJ_per_K2_per_mol_of_atoms": 1.8, "density_g_per_cm3": 9.43, "volume_Å3_per_atom": 11.7, "magnetic_order_without_4f_moments": "none", "dimensions_of_bonding": 3, "is_polar": false, "nearest_neighbours_Å": {"B–B": 1.81, "Ru–B": 2.13, "Sm–Ru": 2.93}, "neighbours": {"Sm": "12 Ru (4 at 2.93, 4 at 3.16 and 4 at 3.22 Å) and 12 B (4 at 2.98, 4 at 3.02 and 4 at 3.19 Å)", "Ru": "5 B at 2.13 to 2.29 Å, 6 Ru at 2.70 to 3.13 Å and 3 Sm (1 at 2.93, 1 at 3.16 and 1 at 3.22 Å)", "B": "1 B at 1.81 Å, 5 Ru at 2.13 to 2.29 Å and 3 Sm (1 at 2.98, 1 at 3.02 and 1 at 3.19 Å)"}, "lowest_mixture_of_other_formulas": [{"formula": "Sm2Ru7B8", "space_group": "P4_2/m", "share_of_atoms": 0.944, "formation_energy_eV_per_atom": -0.563, "structure_is_by_analogy": true}, {"formula": "Ru", "share_of_atoms": 0.056}], "energy_above_that_mixture_meV_per_atom": 16}, "notes_on_the_results": {"notes": ["The formation energy is relative to rhombohedral Sm, hcp Ru and α-rhombohedral B.", "Another structure of this formula, one built by analogy with a form of SmOs₄B₄, in space group P4_2/n, lies 16 meV per atom below the crystal. That structure has a formation energy of −0.531 eV per atom and 12.4 Å³ per atom, and is listed with 18 atoms in its primitive cell. On its own mesh of k-points, that structure's gap is zero in r²SCAN.", "The relaxed crystal is itself among the listed phases, one from the Materials Project, and the Materials Project or the COD lists a sample in its space group.", "No lower state came from starting with parallel or opposed spins."]}, "run_times": {"relaxation_and_ground_state": ["The learned potential PET-OMat, first guess at the structure, which DFT may not use (36 atoms): 12 s on 4 vCPUs (AMD EPYC).", "Our DFT code, r²SCAN single point, 2 runs (36 atoms): 22 s (75 k-points, light settings) and 33 s (3×3×3 k-mesh, spin-polarised) on 4 vCPUs (AMD EPYC).", "Our DFT code, r²SCAN single point, 11 runs: from 11 s (36 atoms, 75 k-points, spin-polarised, light settings) to 85 s (72 atoms, 64 k-points, spin-polarised, light settings) on 16 vCPUs, summing to 4.4 min.", "Our DFT code, r²SCAN relaxation (36 atoms, 5×5×5 k-mesh, 5 steps): 21 s on 16 vCPUs (AMD EPYC).", "Our DFT code, r²SCAN single point with band energies (36 atoms, 147 k-points, bands at 70 k-points): 29 s on 16 vCPUs (AMD EPYC).", "Together these used 88 vCPU-minutes."]}}